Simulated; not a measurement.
{"formula": "BaCa3Mg2", "space_group": "P4/mmm", "property": "relaxed structure and formation energy", "method": {"name": "r²SCAN", "program": "dft", "known_error": "On alloys and other crystals with few anions or none in our tests, it missed measured formation enthalpies by 0.05 eV per atom and volumes by 1.5% on average. Its competing phases and elements may have used any of our builds. Put on one zero, their energies agreed within 0.13 meV per atom in nine of ten, but about one magnetic run in fifty ended in another state."}, "notes": ["A learned potential took the relaxation's first steps, and DFT finished it. No distortion of lower symmetry was looked for, except any that an order of spins or orbitals brings, so the crystal may be unstable against one.", "The hull is built from a list of measured and predicted phases of these elements, in the same method. Most of those were relaxed by a learned potential and then loosely by DFT, which in a few left the potential's cell as it was.", "The states at the Fermi level are averaged over about 0.1 eV.", "A label such as Ca1 counts that element's sites, in the structure's order.", "The formation energy is relative to bcc Ba, fcc Ca and hcp Mg.", "Our list of phases has no other structure of this formula, so none was compared."], "caution": "Some of these results are doubtful; see the notes after them.", "structure": {"cell": {"a": 4.017, "c": 14.372}, "sites": [["Ba", "1a", 0, 0, 0], ["Ca", "1d", 0.5, 0.5, 0.5], ["Ca", "2h", 0.5, 0.5, 0.2265], ["Mg", "2g", 0, 0, 0.3642]], "relaxed_in": "r²SCAN", "before_relaxation": {"source": "a calculated one from the Alexandria database", "space_group": "P4/mmm", "cell": {"a": 4.03, "c": 14.112}, "sites": [["Ba", "1a", 0, 0, 0], ["Ca", "1d", 0.5, 0.5, 0.5], ["Ca", "2h", 0.5, 0.5, 0.2247], ["Mg", "2g", 0, 0, 0.3635]]}}, "values": {"formation_energy_eV_per_atom": -0.033, "energy_above_hull_meV_per_atom": 33, "cohesive_energy_eV_per_atom": 1.98, "band_gap_eV": 0.0, "states_at_fermi_level_per_eV_per_atom": 0.88, "unenhanced_sommerfeld_coefficient_mJ_per_K2_per_mol_of_atoms": 2.07, "density_g_per_cm3": 2.19, "volume_Å3_per_atom": 38.65, "magnetic_order": "antiferromagnetic", "kind_of_order_is_decided_in_this_method": true, "net_moment_μB_per_formula_unit": 0.0, "dimensions_of_bonding": 3, "is_polar": false, "nearest_neighbours_Å": {"Ca–Mg": 3.45, "Ba–Ba": 4.02}, "neighbours": {"Ba": "4 Ba at 4.02 Å and 8 Ca at 4.32 Å [cuboctahedron]", "Ca1": "8 Mg at 3.45 Å and 6 Ca (2 at 3.93 and 4 at 4.02 Å)", "Ca2": "4 Mg at 3.46 Å, 5 Ca (1 at 3.93 and 4 at 4.02 Å) and 4 Ba at 4.32 Å", "Mg": "8 Ca (4 at 3.45 and 4 at 3.46 Å)"}, "shortest_distances_of_other_pairs_Å": {"Mg–Mg": 3.9}, "lowest_mixture_of_other_formulas": [{"formula": "CaMg2", "space_group": "P6_3/mmc", "share_of_atoms": 0.5, "formation_energy_eV_per_atom": -0.131, "structure_is_from": "the Materials Project"}, {"formula": "Ca", "share_of_atoms": 0.333}, {"formula": "Ba", "share_of_atoms": 0.167}], "energy_above_that_mixture_meV_per_atom": 33}, "notes_on_the_results": {"notes": ["The relaxed crystal is itself among the listed phases, one from Alexandria.", "Only some starts reach its moments, and DFT often gives such a metal moments that the real one lacks, so this one's may not be real."]}, "run_times": {"relaxation_and_ground_state": ["The learned potential PET-MAD, first guess at the structure, which DFT may not use (6 atoms): 14 s on 4 vCPUs (AMD EPYC).", "r²SCAN single point, 9 runs: from 8 s (6 atoms, 243 k-points, light settings) to 34 s (12 atoms, 98 k-points, spin-polarised, light settings) on 4 vCPUs (AMD EPYC), summing to 2.2 min.", "r²SCAN single point (12 atoms, 128 k-points, spin-polarised, light settings): 12 s on 16 vCPUs (AMD EPYC).", "r²SCAN relaxation, 4 runs: from 13 s (6 atoms, 392 k-points, 6 steps) to 36 s (12 atoms, 192 k-points, spin-polarised, 4 steps) on 16 vCPUs (AMD EPYC), summing to 81 s.", "r²SCAN single point with band energies (12 atoms, 192 k-points, bands at 112 k-points, spin-polarised): 44 s on 16 vCPUs (AMD EPYC).", "Together these used 46 vCPU-minutes."]}}